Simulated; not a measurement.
{"formula": "AlF3", "space_group": "R-3c", "property": "a dopant's or impurity's charge states, levels and formation energy", "of": {"defect": "Ru on Al's site"}, "series": ["Guests on Al's site in AlF3 (R-3c)", "Ru on Al's site in different crystals"], "results": {"r²SCAN": {"method": {"name": "r²SCAN supercell at one k-point, searched from several starting structures in PBEsol, corrected for its size, and set against HSE06's band edges, with the energies of the states that are stable or nearly so from a larger supercell of 152 atoms", "program": "VASP 6.6.1 for the supercells and the alignment of the band edges, and our DFT code for the host's permittivities, gap in HSE06 and competing phases, with our own scripts for the search, the relaxations and the size correction", "known_error": "As it's run here, against 33 measured levels of 4d and 5d metals on a site (21 in Si or Ge), this method was 0.18 eV off on average, or 14% of the gap (35% at worst), and mostly too high, where guessing mid-gap is 26% off. Any that it didn't find in the gap (5) count as at its edge. That passed our mark. The tests of the method as it's run here weren't blind: the calculation, and our rules for which values count, were refined after results on those cases had been seen, though nothing was fitted to them. Formation energies were checked only for 8 interstitial 3d metals in Si, and were 0.43 eV (16%) from measured ones on average, and mostly too low.", "formation_energies": "They are VASP's, all lowered by 0.27 eV, which is our DFT code's difference from it on single points at a charge of 0, each with its own elements. That is because VASP's PAW files here are lighter. At a charge of +2 the shifted energy still lies about 0.22 eV above our DFT code's."}, "values": {"host_band_gap_in_HSE06_eV": 10.52, "stable_charges": [2, 1, 0, -1], "further_charges_may_be_stable": true, "transition_levels": [{"charges": "+2/+1", "above_valence_band_eV": 1.79, "below_conduction_band_eV": 8.73}, {"charges": "+1/0", "above_valence_band_eV": 3.97, "below_conduction_band_eV": 6.55}, {"charges": "0/-1", "above_valence_band_eV": 6.86, "below_conduction_band_eV": 3.66}], "formation_energy_with_fermi_level_at_valence_band_top_eV": {"+2": 2.92, "+1": 4.71, "0": 8.68, "-1": 15.54, "-2": 26.79}, "formation_energy_with_fermi_level_in_mid_gap_eV": 8.68, "growth_for_these_energies": {"chemical_potentials_from_elements_at_0_K_eV": {"Ru": 0.0, "Al": 0.0}}, "unpaired_electrons": {"+2": 3, "+1": 2, "0": 1, "-1": 0}, "capture_of_a_carrier": {"charge_before": 1, "captures": "electron", "zero_phonon_line_eV": 6.55, "relaxation_energy_eV": 1.33, "mean_phonon_energy_meV": 86, "huang_rhys_factor": 15.5, "classical_barrier_to_nonradiative_capture_eV": 5.13, "emission_peak_if_radiative_eV": 5.22, "emission_width_at_300_K_eV": 0.82}}, "bader_charges": {"method": "Bader's partition of r²SCAN's density in our DFT code, on VASP's structures and spins, in units of e. They are usually much smaller than formal charges.", "by_the_cell's_charge": {"+2": {"guest": 2.59, "atom_that_it_replaces": 2.66, "nearest_neighbours": [{"element": "F", "count": 6, "mean_charge": -0.6, "in_the_perfect_crystal": -0.89}]}, "+1": {"guest": 2.3, "atom_that_it_replaces": 2.66, "nearest_neighbours": [{"element": "F", "count": 6, "mean_charge": -0.69, "in_the_perfect_crystal": -0.89}]}, "0": {"guest": 1.9, "atom_that_it_replaces": 2.66, "nearest_neighbours": [{"element": "F", "count": 6, "mean_charge": -0.76, "in_the_perfect_crystal": -0.89}]}, "−1": {"guest": 1.37, "atom_that_it_replaces": 2.66, "nearest_neighbours": [{"element": "F", "count": 6, "mean_charge": -0.82, "in_the_perfect_crystal": -0.89}]}}}, "second_code": {"method": "Our DFT code repeated the stable states in r²SCAN as single points on VASP's structures and spins, with its own PAW files and its own energies of the elements. It then searched each for a lower electronic state, with the spin free and the atoms held. The structures, the band edges, any change in a larger supercell and any hydrogen-like estimate are taken from the first calculation, so those aren't checked.", "levels_above_valence_band": {"(+2/+1)": {"VASP_eV": 1.79, "dft_eV": 1.9, "difference_as_percent_of_the_gap": 1.1}, "(+1/0)": {"VASP_eV": 3.97, "dft_eV": 4.07, "difference_as_percent_of_the_gap": 1.0}, "(0/−1)": {"VASP_eV": 6.86, "dft_eV": 6.92, "difference_as_percent_of_the_gap": 0.6}}, "formation_energy_from_the_elements_in_mid_gap": {"VASP_eV": 8.95, "dft_eV": 8.68, "difference_as_percent": -3.0}, "search_by_charge": {"+2": "It found no state more than 0.05 eV lower.", "+1": "It found no state more than 0.05 eV lower.", "0": "It found no state more than 0.05 eV lower.", "−1": "It found no state more than 0.05 eV lower."}}, "g0w0": {"method": "Our DFT code ran G₀W₀ from r²SCAN, without spin–orbit coupling, on the host's own cell, with a k-mesh of 3×3×3, and on the defect's closed shells, with the supercell's 64 sites and one k-point. A closed shell's quasiparticle gives the level with the atoms held, and our own code corrects that for the cell's size, taking its charge as a point. VASP's energy of the relaxation that follows is added where an electron leaves, and subtracted where one arrives. A level that takes several electrons at once is the mean of its steps. These levels weren't converged in the cell's size or checked against measurements, and a d or f level can depend strongly on the functional from which G₀W₀ starts.", "host's_gap_eV": 13.68, "levels": {"(0/−1)": {"r²SCAN's_level_as_percent_of_HSE06's_gap": 65, "G₀W₀'s_level_above_its_valence_band_eV": 8.84, "as_percent_of_its_gap": 65, "steps": [{"from_charge": -1, "to_charge": 0, "G₀W₀'s_level_with_the_atoms_held_eV": 7.66, "r²SCAN's_relaxation_energy_eV": 1.29, "change_in_a_larger_supercell_eV": -0.12}]}}}}, "HSE06": {"method": {"name": "HSE06 supercell at one k-point, with the atoms relaxed from where r²SCAN left them after a search in PBEsol, and corrected for its size, with r²SCAN's changes of energy in a larger supercell of 152 atoms", "program": "Our DFT code, after the semilocal runs in VASP 6.6.1, with our own scripts for the search, the relaxations and the size correction", "known_error": "As it's run here, against 33 measured levels of 4d and 5d metals on a site (21 in Si or Ge), this method was 0.12 eV off on average, or 10% of the gap (32% at worst), and mostly too high, where guessing mid-gap is 26% off. Any that it didn't find in the gap (6) count as at its edge. That passed our mark. The tests of the method as it's run here weren't blind: the calculation, and our rules for which values count, were refined after results on those cases had been seen, though nothing was fitted to them."}, "values": {"host_band_gap_eV": 10.54, "stable_charges": [2, 1, 0, -1], "further_charges_may_be_stable": true, "transition_levels": [{"charges": "+2/+1", "above_valence_band_eV": 1.45, "below_conduction_band_eV": 9.1}, {"charges": "+1/0", "above_valence_band_eV": 3.74, "below_conduction_band_eV": 6.8}, {"charges": "0/-1", "above_valence_band_eV": 6.75, "below_conduction_band_eV": 3.79}], "capture_of_a_carrier": {"charge_before": -1, "captures": "hole", "zero_phonon_line_eV": 6.75, "relaxation_energy_eV": 1.24, "mean_phonon_energy_meV": 84, "huang_rhys_factor": 14.7, "classical_barrier_to_nonradiative_capture_eV": 6.12, "emission_peak_if_radiative_eV": 5.51, "emission_width_at_300_K_eV": 0.79}}}, "DD-RSH-CAM": {"method": {"name": "DD-RSH-CAM supercell at one k-point, with the atoms relaxed from where r²SCAN left them after a search in PBEsol, and corrected for its size, with r²SCAN's changes of energy in a larger supercell of 152 atoms", "program": "Our DFT code, after the semilocal runs in VASP 6.6.1, with our own scripts for the search, the relaxations and the size correction", "known_error": "As it's run here, against 31 measured levels of 4d and 5d metals on a site (21 in Si or Ge), this method was 0.17 eV off on average, or 13% of the gap (32% at worst), and mostly too high, where guessing mid-gap is 25% off. Any that it didn't find in the gap (6) count as at its edge. That passed our mark. It gave no value for 2 more. The tests of the method as it's run here weren't blind: the calculation, and our rules for which values count, were refined after results on those cases had been seen, though nothing was fitted to them."}, "values": {"host_band_gap_eV": 15.53, "stable_charges": [2, 1, 0, -1, -2], "further_charges_may_be_stable": true, "transition_levels": [{"charges": "+2/+1", "above_valence_band_eV": 3.65, "below_conduction_band_eV": 11.88}, {"charges": "+1/0", "above_valence_band_eV": 6.38, "below_conduction_band_eV": 9.15}, {"charges": "0/-1", "above_valence_band_eV": 9.91, "below_conduction_band_eV": 5.62}, {"charges": "-1/-2", "above_valence_band_eV": 14.73, "below_conduction_band_eV": 0.8}], "capture_of_a_carrier": {"charge_before": 1, "captures": "electron", "zero_phonon_line_eV": 9.15, "relaxation_energy_eV": 1.6, "mean_phonon_energy_meV": 93, "huang_rhys_factor": 17.2, "classical_barrier_to_nonradiative_capture_eV": 8.91, "emission_peak_if_radiative_eV": 7.55, "emission_width_at_300_K_eV": 0.93}}}}, "agreement": "The functionals r²SCAN, HSE06 and DD-RSH-CAM agree that this defect can turn positive (a donor level) or negative (an acceptor level), but not on its charges: in r²SCAN and HSE06 it is stable at a charge of +2, +1, 0 and −1; in DD-RSH-CAM at +2, +1, 0, −1 and −2. A level counts here however deep it is, and needn't dope the crystal. Further charges may be stable in each. Of the levels that can be compared, (+2/+1) differs most: r²SCAN, HSE06 and DD-RSH-CAM put it 17%, 14% and 24% of the way up their gaps, and differ by 10% of the gap. These results aren't independent: the hybrids start from r²SCAN's structures and spins, or from each other's, and try no other charge, and r²SCAN takes HSE06's band edges.", "formation_energy_from_the_elements_in_mid_gap": {"about": "The guest comes from its element at 0 K, and any atom that it replaces returns to its own, so no compound limits their chemical potentials. The Fermi level is in the middle of HSE06's gap, and each method has its own lowest charge there. The elements have r²SCAN's structures and magnetic orders in each method, but for weak moments and moves worth under 0.05 eV, and any change that r²SCAN found in a larger supercell is added in each. Unless it's noted otherwise, the r²SCAN and rev-vdW-DF2 values are VASP's, shifted by our DFT code's difference from it on single points in r²SCAN. The HSE06 value comes from the same code and supercells as its levels, with no dispersion forces. The rev-vdW-DF2 value comes from single points in VASP on r²SCAN's structures and spins, at each charge within 0.5 eV of the lowest in r²SCAN. HSE06's and rev-vdW-DF2's formation energies haven't been checked against measurements. HSE06's value rests on elemental Ru, and a hybrid is poorly suited to a metal with partly filled d bands. The shift of VASP's values is 0.27 eV downwards.", "r²SCAN": {"program": "VASP, shifted towards our DFT code", "charge": 0, "energy_eV": 8.68}, "HSE06": {"program": "our DFT code", "charge": 0, "energy_eV": 8.01, "by_charge_with_fermi_level_at_valence_band_top_eV": {"+2": 2.82, "+1": 4.27, "0": 8.01, "−1": 14.77}}, "rev-vdW-DF2": {"program": "VASP, shifted towards our DFT code", "charge": 0, "energy_eV": 8.83}, "agreement": {"on_the_sign": "they agree", "spread_eV": 0.82, "spread_as_percent_of_the_mean_size": 10}}, "explaining_quantities": {"about": "These are for the first supercell, and the charges that came out stable, except those whose energy is only an estimate. Each functional relaxes from the last one's structure, and stops once it's predicted to gain under 8 meV more (16 in r²SCAN, after its first step), so distances may be a few hundredths of an Å off its own minimum, or still the last one's. One k-point can split bonds that should be equal, by as much as 6% for a soft centre in a narrow gap, and so a splitting of that size doesn't show a real distortion. A guest's move off its site may be false too. Orbitals are Kohn–Sham ones at the supercell's one k-point, which misses the band edges, and count from that functional's own valence-band top with no correction for the cell's charge, so they aren't transition levels. The nearest atoms needn't all be bonded.", "host_band_edges_on_r²SCAN's_structure_with_the_mean_potentials_aligned": {"r²SCAN": {"valence_band_top_eV": 0.0, "conduction_band_bottom_eV": 9.08}, "HSE06": {"valence_band_top_eV": -1.18, "conduction_band_bottom_eV": 9.34}}, "host_static_permittivity_in_r²SCAN_principal_values": [4.7, 4.7, 5.0], "r²SCAN": {"moments_and_shares": "within VASP's atomic spheres", "nearest_atoms_of_the_replaced_atom_Å": {"F": [1.8, 1.8, 1.8, 1.8, 1.8, 1.8]}, "by_charge": {"+2": {"nearest_atoms_Å": {"F": [1.87, 1.87, 1.87, 1.87, 1.87, 1.87]}, "guest_off_its_site_Å": 0.0, "largest_move_of_a_host_atom_Å": 0.2, "the_cell's_moment_μB": 3, "moment_on_the_guest_μB": 2.18, "highest_filled_orbital": {"eV": 0.1, "percent_on_the_guest": 0}, "lowest_empty_orbital": {"eV": 1.52, "percent_on_the_guest": 73}}, "+1": {"nearest_atoms_Å": {"F": [1.91, 1.91, 1.91, 1.91, 1.93, 1.93]}, "guest_off_its_site_Å": 0.0, "largest_move_of_a_host_atom_Å": 0.21, "the_cell's_moment_μB": 2, "moment_on_the_guest_μB": 1.62, "highest_filled_orbital": {"eV": 2.14, "percent_on_the_guest": 78}, "lowest_empty_orbital": {"eV": 2.83, "percent_on_the_guest": 81}}, "0": {"nearest_atoms_Å": {"F": [1.98, 1.98, 1.98, 1.98, 1.98, 1.98]}, "guest_off_its_site_Å": 0.0, "largest_move_of_a_host_atom_Å": 0.24, "the_cell's_moment_μB": 1, "moment_on_the_guest_μB": 0.89, "highest_filled_orbital": {"eV": 3.82, "percent_on_the_guest": 85}, "lowest_empty_orbital": {"eV": 4.74, "percent_on_the_guest": 87}}, "-1": {"nearest_atoms_Å": {"F": [2.05, 2.05, 2.05, 2.05, 2.05, 2.05]}, "guest_off_its_site_Å": 0.0, "largest_move_of_a_host_atom_Å": 0.32, "the_cell's_moment_μB": 0, "highest_filled_orbital": {"eV": 6.16, "percent_on_the_guest": 91}, "lowest_empty_orbital": {"eV": 8.8, "percent_on_the_guest": 84}}}}, "HSE06": {"moments_and_shares": "Hirshfeld's and Voronoi's, in our DFT code", "nearest_atoms_of_the_replaced_atom_Å": {"F": [1.8, 1.8, 1.8, 1.8, 1.8, 1.8]}, "by_charge": {"+2": {"nearest_atoms_Å": {"F": [1.84, 1.85, 1.85, 1.85, 1.85, 1.85]}, "guest_off_its_site_Å": 0.0, "largest_move_of_a_host_atom_Å": 0.18, "the_cell's_moment_μB": 3, "moment_on_the_guest_μB": 2.16, "highest_filled_orbital": {"eV": 0.11, "percent_on_the_guest": 0}, "lowest_empty_orbital": {"eV": 3.22, "percent_on_the_guest": 66}}, "+1": {"nearest_atoms_Å": {"F": [1.88, 1.89, 1.89, 1.89, 1.91, 1.91]}, "guest_off_its_site_Å": 0.0, "largest_move_of_a_host_atom_Å": 0.19, "the_cell's_moment_μB": 2, "moment_on_the_guest_μB": 1.58, "highest_filled_orbital": {"eV": 2.08, "percent_on_the_guest": 66}, "lowest_empty_orbital": {"eV": 4.7, "percent_on_the_guest": 72}}, "0": {"nearest_atoms_Å": {"F": [1.96, 1.96, 1.96, 1.96, 1.96, 1.96]}, "guest_off_its_site_Å": 0.0, "largest_move_of_a_host_atom_Å": 0.22, "the_cell's_moment_μB": 1, "moment_on_the_guest_μB": 0.86, "highest_filled_orbital": {"eV": 3.82, "percent_on_the_guest": 74}, "lowest_empty_orbital": {"eV": 6.76, "percent_on_the_guest": 77}}, "-1": {"nearest_atoms_Å": {"F": [2.03, 2.03, 2.03, 2.03, 2.03, 2.03]}, "guest_off_its_site_Å": 0.0, "largest_move_of_a_host_atom_Å": 0.3, "the_cell's_moment_μB": 0, "highest_filled_orbital": {"eV": 6.35, "percent_on_the_guest": 80}, "lowest_empty_orbital": {"eV": 11.04, "percent_on_the_guest": 71}}}}, "DD-RSH-CAM": {"moments_and_shares": "Hirshfeld's and Voronoi's, in our DFT code", "nearest_atoms_of_the_replaced_atom_Å": {"F": [1.77, 1.77, 1.77, 1.77, 1.77, 1.77]}, "by_charge": {"+2": {"nearest_atoms_Å": {"F": [1.81, 1.81, 1.81, 1.81, 1.81, 1.81]}, "guest_off_its_site_Å": 0.0, "largest_move_of_a_host_atom_Å": 0.21, "the_cell's_moment_μB": 3, "moment_on_the_guest_μB": 2.35, "highest_filled_orbital": {"eV": 0.05, "percent_on_the_guest": 0}, "lowest_empty_orbital": {"eV": 8.04, "percent_on_the_guest": 70}}, "+1": {"nearest_atoms_Å": {"F": [1.83, 1.84, 1.88, 1.88, 1.89, 1.89]}, "guest_off_its_site_Å": 0.01, "largest_move_of_a_host_atom_Å": 0.21, "the_cell's_moment_μB": 2, "moment_on_the_guest_μB": 1.67, "highest_filled_orbital": {"eV": 1.88, "percent_on_the_guest": 64}, "lowest_empty_orbital": {"eV": 9.87, "percent_on_the_guest": 74}}, "0": {"nearest_atoms_Å": {"F": [1.94, 1.94, 1.94, 1.94, 1.94, 1.94]}, "guest_off_its_site_Å": 0.0, "largest_move_of_a_host_atom_Å": 0.24, "the_cell's_moment_μB": 1, "moment_on_the_guest_μB": 0.89, "highest_filled_orbital": {"eV": 3.91, "percent_on_the_guest": 74}, "lowest_empty_orbital": {"eV": 12.3, "percent_on_the_guest": 78}}, "-1": {"nearest_atoms_Å": {"F": [2.01, 2.01, 2.02, 2.02, 2.02, 2.02]}, "guest_off_its_site_Å": 0.01, "largest_move_of_a_host_atom_Å": 0.34, "the_cell's_moment_μB": 0, "highest_filled_orbital": {"eV": 6.82, "percent_on_the_guest": 80}, "lowest_empty_orbital": {"eV": 16.35, "percent_on_the_guest": 1}}, "-2": {"nearest_atoms_Å": {"F": [2.23, 2.23, 2.23, 2.23, 2.23, 2.23]}, "guest_off_its_site_Å": 0.0, "largest_move_of_a_host_atom_Å": 0.62, "the_cell's_moment_μB": 3, "moment_on_the_guest_μB": 2.71, "highest_filled_orbital": {"eV": 10.35, "percent_on_the_guest": 85}, "lowest_empty_orbital": {"eV": 16.45, "percent_on_the_guest": 2}}}}}, "structure": {"host": {"relaxed_in": "r²SCAN", "relaxed_by": "our DFT code", "cell": {"a": 4.884, "c": 12.484}, "sites": [["Al", "6b", 0, 0, 0], ["F", "18e", 0.4135, 0, 0.25]], "starting_structure": "a measured one from the Crystallography Open Database"}, "defect_in_r²SCAN": {"supercell_vectors_Å": [[-4.884, -8.459, 0.0], [-9.768, 0.0, 0.0], [-4.884, -2.82, -8.323]], "the_16_nearest_atoms_from_the_guest_by_charge_Å": {"+2": [["F", -1.52, -0.18, 1.07], ["F", -0.91, 1.23, -1.08], ["F", 0.91, -1.23, 1.07], ["F", 1.53, 0.18, -1.07], ["F", -0.61, -1.41, -1.08], ["F", 0.62, 1.41, 1.08], ["F", -1.37, 3.11, 0.98], ["F", -2.01, -2.74, 0.98], ["F", 1.37, -3.11, -0.99], ["F", -3.38, 0.37, -0.99], ["F", 2.02, 2.75, -0.99], ["F", 3.39, -0.37, 0.99], ["Al", -2.52, -1.49, 2.16], ["Al", -2.55, 1.44, -2.16], ["Al", 2.55, -1.44, 2.16], ["Al", -0.03, 2.93, 2.16]], "+1": [["F", -0.6, -1.43, -1.1], ["F", -0.95, 1.21, -1.12], ["F", 0.96, -1.21, 1.12], ["F", 0.61, 1.44, 1.11], ["F", -1.57, -0.19, 1.1], ["F", 1.58, 0.2, -1.1], ["F", 1.39, -3.12, -1.0], ["F", -1.39, 3.12, 1.0], ["F", -2.01, -2.77, 1.0], ["F", -3.41, 0.36, -1.01], ["F", 2.02, 2.77, -1.0], ["F", 3.41, -0.35, 1.01], ["Al", -2.49, -1.44, 2.13], ["Al", 2.5, 1.45, -2.12], ["Al", 0.01, -2.88, -2.13], ["Al", -0.01, 2.89, 2.13]], "0": [["F", -1.61, -0.21, 1.12], ["F", 0.63, 1.5, 1.13], ["F", 1.61, 0.21, -1.13], ["F", -0.98, 1.29, -1.13], ["F", 0.98, -1.29, 1.13], ["F", -0.63, -1.5, -1.13], ["Al", -2.48, -1.42, 2.11], ["Al", -0.01, -2.86, -2.11], ["Al", -2.47, 1.44, -2.11], ["Al", 2.47, -1.44, 2.11], ["Al", 2.48, 1.42, -2.11], ["Al", 0.01, 2.86, 2.11], ["F", -1.4, 3.13, 1.01], ["F", 1.4, -3.13, -1.01], ["F", -2.01, -2.78, 1.01], ["F", 2.01, 2.78, -1.01]], "-1": [["F", -1.69, -0.18, 1.15], ["F", 0.69, 1.55, 1.15], ["F", 1.69, 0.18, -1.15], ["F", -1.0, 1.37, -1.16], ["F", 1.0, -1.37, 1.15], ["F", -0.69, -1.55, -1.15], ["Al", -2.47, -1.4, 2.09], ["Al", 2.47, 1.4, -2.09], ["Al", 0.02, 2.84, 2.09], ["Al", -2.45, 1.44, -2.09], ["Al", 2.45, -1.44, 2.09], ["Al", -0.02, -2.84, -2.09], ["F", -1.41, 3.13, 1.01], ["F", 2.01, 2.79, -1.01], ["F", -2.01, -2.79, 1.01], ["F", 1.41, -3.14, -1.01]]}}}, "notes": {"on all the methods": ["Charges from +2 to −3 were calculated, in a supercell of 64 atoms whose images lie 9.8 Å apart. There, at one mean-value k-point, away from Γ, VASP relaxed 48 defect structures with PBEsol, and then, with r²SCAN, the best at each charge that the defect held. A relaxation stops, often at its first step in the second functional, once it is predicted to gain under 4 meV more in the first or 8 meV in the second (16 after its first step), and that gain is counted. One that runs out of steps may have up to 50 meV left. The size correction (after Kumagai and Oba) uses a static permittivity of 4.7 to 5.0 by axis. Of the structures in PBEsol, 16 began from random distortions, at charges of +2, +1, 0 and −1. Where PBEsol left other forms near the best there, the lowest few were relaxed in r²SCAN too. That stage found no clearly lower state that is counted.", "Only the nearest neighbours are listed, so longer bonds may be left out.", "Every value leaves out spin–orbit coupling, which in r²SCAN hardly changes the host's gap.", "The host was relaxed with its symmetry kept. On a coarser k-mesh that both codes took, VASP's gap with the supercell's PAW files differs from our DFT code's in HSE06 by −0.041 eV (−0.4%), and in DD-RSH-CAM by −0.172 eV (−1.1%). The conduction-band bottom is set by our DFT code's gap, so depths below it from VASP's cells would change by as much against VASP's own.", "DD-RSH-CAM's share of exact exchange comes from the electronic permittivity in r²SCAN, and wasn't made self-consistent. Fitted to the screening in the random-phase approximation on r²SCAN's bands, its inverse range is 1.55 Å⁻¹.", "The search can still miss a lower structure. In 91 settled defects of a random sample, twelve further random starting structures at each charge that they held lowered the least energy at some Fermi level by over 0.1 eV in 11, in r²SCAN's first supercell. The median of those falls was 0.4 eV (17% of the gap), and the largest 1.9 eV. Counting unstable charges too, 27 of 424 states fell by over 0.1 eV. This record's values include no such further random structures.", "To scale any error here, 0.1 eV is 0.95% of this crystal's gap in HSE06. The tests and other runs of ours that the methods' notes cite mostly used earlier builds of the programs."], "on r²SCAN": ["Aligned by the mean electrostatic potential, HSE06's valence-band top lies 1.18 eV below r²SCAN's, and its conduction-band bottom 0.26 eV above r²SCAN's, whose gap is 9.08 eV with the supercell's settings. Unless it is said below, a deep level stays put while those edges move, so its depth changes by that edge's shift.", "With r²SCAN, VASP also relaxed the states that are stable or nearly so in a larger supercell, of 152 atoms whose images lie 12.5 Å apart, and corrected them likewise. That changed their energies by +0.17 eV at +2, +0.07 eV at +1, −0.02 eV at 0 and −0.14 eV at −1. The results include those changes, while the structures and the relaxation that follows a capture are the first cell's. Any other charge takes the change of the nearest one that was repeated. Counting from the valence-band top, the first cell alone gave (+2/+1) at 1.89 eV; (+1/0) at 4.05 eV; (0/−1) at 6.98 eV. A still larger cell might move (+2/+1) and (0/−1) by up to as much again, either way.", "At a charge of −1, it has 6 F at 2.05 Å, where Al had 6 F at 1.80 Å. At a charge of 0, with one unpaired electron and 90% of the atoms' spin on one Ru, it has 6 F at 1.98 Å, where Al had 6 F at 1.80 Å. At a charge of +1, with two unpaired electrons and 83% of the atoms' spin on one Ru, it has 6 F at 1.91 to 1.93 Å, where Al had 6 F at 1.80 Å. At a charge of +2, with three unpaired electrons and 75% of the atoms' spin on one Ru, it has 6 F at 1.87 Å, where Al had 6 F at 1.80 Å.", "At a charge of +1 the defect can capture an electron from the conduction-band bottom, which frees 6.55 eV. The atoms then move, by 1.1 amu^½ Å in mass-weighted distance, and give 1.33 eV to phonons, so the emission peaks at 5.22 eV. Of that relaxation, 0.68 eV is the correction for the cell's size, mostly for the ions' polarisation beyond it. The motion and its forces are only those within the cell. By the forces that set off that motion, the phonons' mean energy is 86 meV, and so the Huang–Rhys factor is 16. That makes the band 0.79 eV wide at half its height in the cold, and 0.82 eV at 300 K. The two states' parabolas cross 5.1 eV up, which is the classical barrier to capture without light. Any error in HSE06's gap passes into these energies. Stiff modes rule the phonons' mean energy, so the Huang–Rhys factor is a lower bound. This isn't the light of a transition within Ru's own d or f shells, which wasn't calculated. In our tests of an earlier version of this method in GaN, emission peaks were 0.15 to 0.9 eV too low, or 4 to 26% of its gap.", "At a charge of +1 and −3 at least one starting structure didn't settle, or moved atoms too far out for this cell, and is left out. Where Ru has a partly filled d or f shell, its levels are less sure, since r²SCAN misplaces such a shell. The search stops at a charge of +2, though the defect may have more electrons to lose. So a level may be missing, and the formation energy too high where the Fermi level is low. Runs beyond it were made, but some didn't settle or moved atoms too far out for this cell.", "The size correction reaches 2.0 eV in the first supercell, so the energy at a charge of +2 and −2 is less sure. HSE06 often makes so wide a gap too narrow, by a few tenths of an eV or, in the widest, by over 2 eV, so levels may lie further from one edge or both than is given, and one just inside the true gap may be missed. The edges' error also passes into the formation energies of charged states, and of those with a shallow or localised carrier.", "The formation energies count from the elements at 0 K, and not from a real growth, since a compound that limits that is held out so that predictions can be checked on it. So they don't tell how readily the defect forms, and may be below zero."], "on HSE06": ["Our DFT code then relaxed the perfect cell and five of the defect's structures in HSE06, on the same lattice. The perfect cell's atoms moved by up to 0.01 Å, which gained 0.02 eV, and the defect's structures were given the same moves beforehand. The valence-band top and the gap of 10.54 eV are HSE06's by our DFT code for the crystal's own cell, whose atoms were relaxed likewise, but on a k-mesh and with its symmetry kept. That widened the gap by 0.03 eV.", "At each structure's end our DFT code searched for a lower electronic state, with the net spin free. The atoms were held in that search, so it can miss a state that is lower only once they have moved. For the states that count it found none more than 0.03 eV lower.", "With r²SCAN, VASP also relaxed the states that are stable or nearly so in a larger supercell, of 152 atoms whose images lie 12.5 Å apart, and corrected them likewise. That changed their energies by +0.17 eV at +2, +0.07 eV at +1, −0.02 eV at 0 and −0.14 eV at −1. HSE06 wasn't run in that cell, and its energies at those charges are given the same changes. A still larger cell might move a level by up to as much again, either way. Any other charge takes the change of the nearest one that was repeated.", "As the Fermi level rises through the gap, the defect's charge goes from +2 to +1, then 0, then −1. (+2/+1) lies 1.45 eV above the valence-band top and 9.10 eV below the conduction-band bottom. (+1/0) lies 3.74 eV above the valence-band top and 6.80 eV below the conduction-band bottom. (0/−1) lies 6.75 eV above the valence-band top and 3.79 eV below the conduction-band bottom.", "Counting from the valence-band top, the study from r²SCAN's energies, in HSE06's gap of 10.52 eV on r²SCAN's structure, has (+2/+1) at 1.79 eV; (+1/0) at 3.97 eV; (0/−1) at 6.86 eV.", "At a charge of −1, it has 6 F at 2.03 Å, where Al had 6 F at 1.80 Å. At a charge of 0, with one unpaired electron and 86% of the atoms' spin on one Ru, it has 6 F at 1.96 Å, where Al had 6 F at 1.80 Å. At a charge of +1, with two unpaired electrons and 79% of the atoms' spin on one Ru, it has 6 F at 1.88 to 1.91 Å, where Al had 6 F at 1.80 Å. At a charge of +2, with three unpaired electrons and 72% of the atoms' spin on one Ru, it has 6 F at 1.85 Å, where Al had 6 F at 1.80 Å.", "The defect's own relaxation in HSE06 gained 0.07 eV at +2, 0.03 eV at +1, 0.02 eV at 0, 0.01 eV at −1 and 0.01 eV at −2.", "At a charge of −1 the defect can capture a hole from the valence-band top, which frees 6.75 eV. The atoms then move, by 1.1 amu^½ Å in mass-weighted distance, and give 1.24 eV to phonons, so the emission peaks at 5.51 eV. Of that relaxation, 0.69 eV is the correction for the cell's size, mostly for the ions' polarisation beyond it. The motion and its forces are only those within the cell. By the forces that set off that motion, the phonons' mean energy is 84 meV, and so the Huang–Rhys factor is 15. That makes the band 0.76 eV wide at half its height in the cold, and 0.79 eV at 300 K. The two states' parabolas cross 6.1 eV up, which is the classical barrier to capture without light. Any error in HSE06's gap passes into these energies. Stiff modes rule the phonons' mean energy, so the Huang–Rhys factor is a lower bound. This isn't the light of a transition within Ru's own d or f shells, which wasn't calculated. This hybrid's light, as it's calculated here, wasn't checked against measurement.", "At a charge of +1 and −3 at least one starting structure didn't settle, or moved atoms too far out for this cell, and is left out. Where Ru has a partly filled d or f shell, its levels are less sure, since its starting structures and spins come from semilocal functionals, and a hybrid too can misplace such a shell. The search stops at a charge of +2, though the defect may have more electrons to lose. So a level may be missing where the Fermi level is low. Runs beyond it were made, but some didn't settle or moved atoms too far out for this cell.", "HSE06 often makes so wide a gap too narrow, by a few tenths of an eV or, in the widest, by over 2 eV, so levels may lie further from one edge or both than is given, and one just inside the true gap may be missed."], "on DD-RSH-CAM": ["Our DFT code then relaxed the perfect cell and six of the defect's structures in DD-RSH-CAM, on the same lattice. The perfect cell's atoms moved by up to 0.14 Å, which gained 0.98 eV, and the defect's structures were given the same moves beforehand. The valence-band top and the gap of 15.53 eV are DD-RSH-CAM's by our DFT code for the crystal's own cell, whose atoms were relaxed likewise, but on a k-mesh and with its symmetry kept. That widened the gap by 0.12 eV. DD-RSH-CAM's share of exact exchange falls from 100% at short range to 51% at long range, which is the inverse of the crystal's electronic permittivity, and is half way between at 0.3 Å.", "At each structure's end our DFT code searched for a lower electronic state, with the net spin free. The atoms were held in that search, so it can miss a state that is lower only once they have moved. For the states that count it found none more than 0.03 eV lower.", "With r²SCAN, VASP also relaxed the states that are stable or nearly so in a larger supercell, of 152 atoms whose images lie 12.5 Å apart, and corrected them likewise. That changed their energies by +0.17 eV at +2, +0.07 eV at +1, −0.02 eV at 0 and −0.14 eV at −1. DD-RSH-CAM wasn't run in that cell, and its energies at those charges are given the same changes. A still larger cell might move a level by up to as much again, either way. Any other charge takes the change of the nearest one that was repeated.", "As the Fermi level rises through the gap, the defect's charge goes from +2 to +1, then 0, then −1, then −2. (+2/+1) lies 3.65 eV above the valence-band top and 11.88 eV below the conduction-band bottom. (+1/0) lies 6.38 eV above the valence-band top and 9.15 eV below the conduction-band bottom. (0/−1) lies 9.91 eV above the valence-band top and 5.62 eV below the conduction-band bottom. (−1/−2) lies 14.73 eV above the valence-band top and 0.80 eV below the conduction-band bottom.", "Counting from the valence-band top, the study from r²SCAN's energies, in HSE06's gap of 10.5 eV, has (+2/+1) at 1.79 eV; (+1/0) at 3.97 eV; (0/−1) at 6.86 eV. That puts (+2/+1) 8.73 eV, (+1/0) 6.55 eV and (0/−1) 3.66 eV below HSE06's conduction-band bottom.", "At a charge of −1, it has 6 F at 2.02 Å, where Al had 6 F at 1.77 Å. At a charge of 0, with one unpaired electron and 88% of the atoms' spin on one Ru, it has 6 F at 1.94 Å, where Al had 6 F at 1.77 Å. At a charge of −2, with three unpaired electrons and 90% of the atoms' spin on one Ru, it has 6 F at 2.23 Å, where Al had 6 F at 1.77 Å. At a charge of +1, with two unpaired electrons and 84% of the atoms' spin on one Ru, it has 6 F at 1.83 to 1.89 Å, where Al had 6 F at 1.77 Å. At a charge of +2, with three unpaired electrons and 78% of the atoms' spin on one Ru, it has 6 F at 1.81 Å, where Al had 6 F at 1.77 Å.", "The defect's own relaxation in DD-RSH-CAM gained 0.12 eV at +2, 0.06 eV at +1, 0.04 eV at 0, 0.07 eV at −1 and 0.25 eV at −2.", "At a charge of +1 the defect can capture an electron from the conduction-band bottom, which frees 9.15 eV. The atoms then move, by 1.2 amu^½ Å in mass-weighted distance, and give 1.60 eV to phonons, so the emission peaks at 7.55 eV. Of that relaxation, 0.71 eV is the correction for the cell's size, mostly for the ions' polarisation beyond it. The motion and its forces are only those within the cell. By the forces that set off that motion, the phonons' mean energy is 93 meV, and so the Huang–Rhys factor is 17. That makes the band 0.91 eV wide at half its height in the cold, and 0.93 eV at 300 K. The two states' parabolas cross 8.9 eV up, which is the classical barrier to capture without light. Any error in DD-RSH-CAM's gap passes into these energies. Stiff modes rule the phonons' mean energy, so the Huang–Rhys factor is a lower bound. This isn't the light of a transition within Ru's own d or f shells, which wasn't calculated. This hybrid's light, as it's calculated here, wasn't checked against measurement.", "At a charge of +1 and −3 at least one starting structure didn't settle, or moved atoms too far out for this cell, and is left out. Where Ru has a partly filled d or f shell, its levels are less sure, since its starting structures and spins come from semilocal functionals, and a hybrid too can misplace such a shell. The search stops at a charge of +2, though the defect may have more electrons to lose. So a level may be missing where the Fermi level is low. Runs beyond it were made, but some didn't settle or moved atoms too far out for this cell.", "In our tests on seven alkali halides, DD-RSH-CAM's gap was within 0.45 eV of the measured one in five, and 0.8 and 1.3 eV too wide in the two fluorides. So this gap may be too wide, and levels may lie nearer one edge or both than is given."]}, "run_times": ["HSE06 single point, with a search for lower states, in our DFT code, 2 runs (64 atoms): 109 to 324 s each on 8 vCPUs (AMD EPYC).", "HSE06 relaxation, with a search for lower states, in our DFT code, 6 runs (64 atoms): 71 to 1,462 s each on 8 vCPUs (AMD EPYC, Intel Xeon).", "HSE06 band edges of the host in our DFT code (8 atoms): 6 s on 16 vCPUs (AMD EPYC).", "HSE06 relaxation of the host's own cell in our DFT code (8 atoms): 19 s on 8 vCPUs (AMD EPYC).", "HSE06 band edges of the host in our DFT code (8 atoms): 10 s on 8 vCPUs (AMD EPYC).", "DD-RSH-CAM single point, with a search for lower states, in our DFT code, 2 runs (64 atoms): 190 to 1,268 s each on 8 vCPUs (AMD EPYC).", "DD-RSH-CAM relaxation, with a search for lower states, in our DFT code, 7 runs (64 atoms): 182 to 7,997 s each on 8 vCPUs (AMD EPYC, Intel Xeon).", "DD-RSH-CAM band edges of the host in our DFT code (8 atoms): 11 s on 16 vCPUs (AMD EPYC).", "DD-RSH-CAM relaxation of the host's own cell in our DFT code (8 atoms): 32 s on 8 vCPUs (AMD EPYC).", "DD-RSH-CAM band edges of the host in our DFT code (8 atoms): 18 s on 8 vCPUs (AMD EPYC).", "HSE06 single point of a reference in our DFT code, 2 runs (1 to 2 atoms): 11 to 45 s each on 8 vCPUs (AMD EPYC).", "r²SCAN single point, with a search for lower states, in our DFT code, 5 runs (64 atoms): 21 to 107 s each on 8 vCPUs (AMD EPYC, Intel Xeon).", "r²SCAN single point of a reference in our DFT code, 2 runs (1 to 2 atoms): 3 to 9 s each on 8 vCPUs (AMD EPYC, Intel Xeon).", "G₀W₀ of the host in our DFT code (8 atoms): 5 s on 16 vCPUs (AMD EPYC).", "G₀W₀ of a doped supercell in our DFT code (64 atoms): 39 s on 16 vCPUs (Intel Xeon)."]}